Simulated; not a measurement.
{"formula": "CoSb2O4", "space_group": "P4_2/m", "property": "band gap and magnetic moments under pressure", "method": {"name": "r²SCAN+U (U = 2.3 eV on Co), from cells of slightly less and more volume with the shape and atoms relaxed, at 0 K", "program": "dft", "known_error": "In our tests of r²SCAN on nine mostly stiff crystals without moments, the gap's dE/d ln V was on average 1.0 eV from the measured one and its dE/dP 7 meV per GPa, though a soft crystal's error per GPa can be many times that, and those tests say nothing of a magnet's slopes."}, "notes": ["The slopes leave out spin–orbit coupling, which can change them.", "The remaining notes are on the crystal's structure and ground state.", "In our tests on oxides, the gap in r²SCAN with a U missed measured ones by 0.5 eV on average, and was about as often too wide as too narrow.", "r²SCAN+U can choose the wrong magnetic order, or give one to a crystal that really has none.", "With a U, an order of the d orbitals can distort a crystal far more than it really does."], "values": {"gap_slope_with_pressure_meV_per_GPa": -88.7, "gap_slope_with_log_volume_eV": 5.11, "least_direct_gap_slope_with_log_volume_eV": 3.75, "log_moment_slope_with_log_volume": 0.01, "hydrostatic_bulk_modulus_GPa": 57.6}, "structure": {"cell": {"a": 8.542, "c": 5.962}, "sites": [["Co", "4i", 0, 0.5, 0.246], ["Sb", "4j", 0.165, 0.1722, 0], ["Sb", "4j", 0.3348, 0.6784, 0], ["O", "4j", 0.1384, 0.3985, 0], ["O", "4j", 0.3616, 0.904, 0], ["O", "8k", 0.1771, 0.6799, 0.2483]], "relaxed_in": "r²SCAN+U (U = 2.3 eV on Co)", "starting_structure": "a calculated one from the Materials Project"}, "ground_state": {"method": "r²SCAN+U", "program": "dft", "energy_above_hull_meV_per_atom": 0, "band_gap_eV": 2.41, "band_gap_with_spin_orbit_eV": 2.41, "magnetic_order": "antiferromagnetic"}, "notes_on_the_results": {"notes": ["With 2% less and more volume (steps of 0.02 in ln V), and the shape and atoms relaxed, in the same magnetic order, the pressure changes by +1.21 and −1.10 GPa, which is a bulk modulus of 57.6 GPa. Each 1% of volume changes a by 0.39% and c by 0.21%.", "The r²SCAN+U gap changes by −105 meV when squeezed and by +99 meV when stretched, so dE/d ln V is 5.11 eV and dE/dP is −88.7 meV per GPa.", "The least direct gap changes by −76 meV when squeezed and by +74 meV when stretched, so its dE/d ln V is 3.75 eV and its dE/dP is −65.2 meV per GPa.", "The integral of the spin density's size, which is 0.43 μB per atom, changes by −0.01% when squeezed and by +0.01% when stretched, so d ln m/d ln V is 0.01.", "The remaining notes are on the crystal's structure and ground state.", "The crystal's structure is within 0.1 Å of space group P4_2/mbc.", "The crystal's relaxation began in space group P4_2/mbc with 28 atoms in the primitive cell, and didn't keep that symmetry."]}, "run_times": {"this_property": ["r²SCAN+U relaxation in a fixed cell, 5 runs (28 atoms, 90 k-points, spin-polarised): from 51 s (2 steps) to 2.4 min (6 steps) on 16 vCPUs (AMD EPYC), summing to 7.9 min.", "r²SCAN+U single point with band energies, 3 runs (28 atoms, 90 k-points, spin-polarised): from 50 s to 54 s (both of those: bands at 65 k-points) on 16 vCPUs (AMD EPYC), summing to 2.6 min.", "Together these used 2.8 vCPU-hours."]}}